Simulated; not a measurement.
{"formula": "C5H7N5O2S", "space_group": "P2_1/c", "property": "effective masses", "method": {"name": "r²SCAN+rVV10 without spin–orbit coupling or phonons, as the bare bands' conductivity masses, averaged over each edge's carriers at 300 K", "program": "The DFT code and BoltzTraP2 26.3.1"}, "notes": ["A carrier's mass is the harmonic mean over directions.", "The distance to the next band is the least at one k-point, among the states within 0.1 eV of the edge.", "A density-of-states mass gives the effective density of states at 300 K, and can lie under the conductivity mass where a band isn't parabolic.", "Values are capped at 50 mₑ. A heavier mass is only rough, and the interpolation's noise can make it far too light.", "Coordinates of k are in the reciprocal axes of the conventional cell.", "The remaining notes are on the crystal's structure and ground state.", "In a crystal of molecules, the gap in r²SCAN+rVV10 was typically 35 to 45% narrower than by G₀W₀ in our tests."], "structure": {"cell": {"a": 7.983, "b": 9.938, "c": 10.564, "beta": 100.34}, "sites": [["C", "4e", 0.0351, 0.0322, 0.2325], ["C", "4e", 0.0773, 0.0596, 0.8277], ["C", "4e", 0.1579, 0.607, 0.607], ["C", "4e", 0.2264, 0.7133, 0.9583], ["C", "4e", 0.291, 0.6672, 0.5428], ["H", "4e", 0.0272, 0.1124, 0.3], ["H", "4e", 0.1274, 0.743, 0.878], ["H", "4e", 0.1732, 0.6364, 0.0128], ["H", "4e", 0.2097, 0.0708, 0.821], ["H", "4e", 0.3318, 0.6691, 0.9196], ["H", "4e", 0.3416, 0.5894, 0.4864], ["H", "4e", 0.399, 0.6972, 0.6159], ["O", "4e", 0.3387, 0.1815, 0.3296], ["O", "4e", 0.4928, 0.5085, 0.2647], ["N", "4e", 0.0008, 0.1445, 0.9042], ["N", "4e", 0.1882, 0.0015, 0.1922], ["N", "4e", 0.1987, 0.1185, 0.5637], ["N", "4e", 0.2743, 0.2135, 0.5828], ["N", "4e", 0.3662, 0.1842, 0.0927], ["S", "4e", 0.3636, 0.0949, 0.2268]], "relaxed_in": "r²SCAN+rVV10", "starting_structure": "a measured one from the Crystallography Open Database"}, "values": {"electron_mass_mₑ": "over 50", "electron_masses_by_direction_mₑ": {"at 8° from a": "over 50", "along b": "over 50", "at 8° from the normal to the ab plane": "over 50"}, "electron_density_of_states_mass_mₑ": 25, "effective_density_of_conduction_states_at_300_K_per_cm3": 3.1e+21, "conduction_bottom_at": "zone-boundary point k = (0, 0.5, 0)", "distance_to_the_next_conduction_band_eV": 0.0, "hole_mass_mₑ": 32, "hole_masses_by_direction_mₑ": {"at 2° from c": 20, "along b": 30, "at 2° from the normal to the bc plane": "over 50"}, "hole_density_of_states_mass_mₑ": 14, "effective_density_of_valence_states_at_300_K_per_cm3": 1.3e+21, "valence_top_at": "zone-boundary point k = (0.5, 0, 0)", "distance_to_the_next_valence_band_eV": 0.0}, "ground_state": {"method": "r²SCAN+rVV10", "program": "dft", "energy_above_hull_meV_per_atom": 360, "magnetic_order": "none"}, "notes_on_the_results": {"notes": ["Electrons, whose edge lies at the zone-boundary point k = (0, 0.5, 0): 69 mₑ at 8° from a, 72 along b and 110 at 8° from the normal to the ab plane, with a harmonic mean of 81. Their density-of-states mass, with all bands and valleys, is 24.9 mₑ. Two bands meet at the edge, to within 5 meV.", "Holes, whose edge lies at the zone-boundary point k = (0.5, 0, 0): 19.6 mₑ at 2° from c, 30.5 along b and 100 at 2° from the normal to the bc plane, with a harmonic mean of 32.2. Their density-of-states mass, with all bands and valleys, is 13.8 mₑ. At the edge's own wavevector, the next band lies 0.06 eV lower. Among the states within 0.1 eV of the edge, that vertical distance falls to zero."], "on_the_method": {"known_error": "We have no test on crystals of molecules or on bands as narrow as its electrons' and holes', whose masses depend strongly on the functional, and whose real carriers often hop as small polarons."}}, "run_times": {"this_property": ["r²SCAN+rVV10 single point with band energies, 5 runs (80 atoms, 12 k-points): from 5 s (bands at 1 k-point) to 2.5 min (bands at 320 k-points) on 16 vCPUs, summing to 4.5 min.", "BoltzTraP2, band interpolation and Boltzmann transport (80 atoms, 8 bands, 82 irreducible k-points): 4 s on 4 vCPUs (Intel Xeon).", "Together these used 72 vCPU-minutes."]}}